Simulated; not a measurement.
{"material": "amorphous Mg₀.₈Sc₀.₂O₀.₉₄N₀.₁ on InAs", "family": "amorphous insulators on silicon, germanium and other cubic channels", "design": {"channel": "InAs", "host": "Mg", "guest": "Sc", "share": 0.2, "nitrogen": 0.1}, "what": "one periodic stack of amorphous Mg₀.₈Sc₀.₂O₀.₉₄N₀.₁ and InAs(001), with two interfaces", "formula": "In48Mg76Sc19As40N11O100", "method": "A stack is periodic, with two abrupt interfaces on InAs(001), and has no native oxide, interlayer, hydrogen or fixed charge. Both of the channel's faces end in In. The insulator has just enough extra anions to take the electrons of the faces' cut bonds. The insulator was melted and quenched between the faces by the learned potential PET-MAD, with every mass set to 25 u, under restraints that keep the channel whole, its back bonds free of anions, the anions apart and the film unpolarised. Then r²SCAN relaxed it for up to about eight steps at one k-point, with the channel's inner planes held, and lined up the two sides by the potentials at their atoms. The insulator's edges are medians over 6 cells of the glass alone, which PET-MAD quenched and r²SCAN relaxed. They are from PBE0 with 1/ε∞ of exact exchange, in one snapshot of PET-MAD's zero-point and 300 K vibrations. The channel's edges are HSE06's at r²SCAN's lattice, with the valence edge raised as spin–orbit coupling raises r²SCAN's. The code is our DFT code, but for the channel's lattice and spin–orbit shift and the glass's ε∞, which are VASP's.", "check_against_measurements": {"summary": "This method failed its check, against internal photoemission from one group on 12 channels and photoemission from seven groups on silicon. Between channels, a change in the insulator's conduction edge over the channel's valence edge was 0.68 eV off (root mean square), where 0.5 was allowed and predicting no change gives 0.70. A change of insulator was 0.69 eV off for electrons, against 0.64, and 0.87 for holes, against 0.92. Without silica, both were about twice as far off as predicting no change. Against internal photoemission, the conduction edges of insulators other than silica lay 0.5 eV too low on silicon, on average, and 0.5 eV too high on germanium. Barriers for holes were 0.7 eV too high on average, and Al₂O₃'s and HfO₂'s on silicon 0.9 to 2.3 eV too high. Nine of the alloy channels weren't compared, SiGe among them. The channel's gap, which the barrier for electrons subtracts, is unchecked, as are the density, the permittivity and the bonds.", "properties": {}}, "caveats": ["The potential feels no long-range field, and it sets where the ions near the interface end up, and so the interface's dipole. Melting eight pairs again in r²SCAN moved their mean barriers by up to 0.7 eV, and the standard errors leave that out.", "A stack has a gap if r²SCAN gives it over 0.3 eV at its one k-point. The others are averaged in, and the mean is unsound if they are the majority.", "By our own rule, a cell is partly crystallised if its cations' strongest Bragg peak is over half a perfect crystal's. Glassy ones have 0.15 to 0.4 of it, and some lie between.", "The hybrid's gaps of these glasses can miss those of real films by about 2 eV either way. Silica's is 9.9 eV against a measured 8.9 (Afanas'ev and Stesmans, 2000)."], "this_stack": {"electron_barrier_ev": 2.91, "hole_barrier_ev": 1.561, "r2scan_gap_at_one_k_point_ev": 0.556}, "mean_of_all_stacks": {"electron_barrier_ev": 2.784, "hole_barrier_ev": 1.686, "percent_with_a_gap": 90.0}, "partly_crystallised": false, "strongest_bragg_peak_of_the_cations": 0.161, "mean_atom_of_the_channel_faces": {"bonds_to_insulator_anions": 1.875, "bonds_to_insulator_cations": 0.688, "bonds_along_the_face": 0.125, "share_with_under_four_bonds": 0.062}, "largest_force_left_ev_angstrom": 0.762, "quench_ps": 13.8, "structure_from_learned_potential": {"lattice_angstrom": [[12.219, 0.0, 0.0], [0.0, 12.219, 0.0], [0.0, 0.0, 35.32]], "sites_fractional": [["In", 0.9814, 0.9873, 0.4214], ["In", 0.2622, 0.2896, 0.4265], ["In", 0.9858, 0.5178, 0.4293], ["In", 0.2827, 0.7861, 0.4576], ["In", 0.486, 0.9726, 0.4375], ["In", 0.798, 0.2889, 0.4357], ["In", 0.567, 0.5413, 0.436], ["In", 0.7502, 0.7659, 0.4426], ["As", 0.1151, 0.3897, 0.3869], ["As", 0.3798, 0.1309, 0.3949], ["As", 0.1396, 0.8669, 0.3935], ["As", 0.3834, 0.6357, 0.4018], ["As", 0.6411, 0.3812, 0.392], ["As", 0.8697, 0.1373, 0.387], ["As", 0.6237, 0.8739, 0.3912], ["As", 0.8692, 0.6501, 0.3896], ["In", 0.0026, 0.252, 0.3438], ["In", 0.2499, 0.0015, 0.348], ["In", 0.0102, 0.758, 0.3461], ["In", 0.262, 0.5149, 0.3487], ["In", 0.506, 0.2544, 0.3478], ["In", 0.7446, 0.9998, 0.346], ["In", 0.4969, 0.7474, 0.3482], ["In", 0.7565, 0.5078, 0.3459], ["As", 0.125, 0.125, 0.3027], ["As", 0.375, 0.375, 0.3027], ["As", 0.125, 0.625, 0.3027], ["As", 0.375, 0.875, 0.3027], ["As", 0.625, 0.125, 0.3027], ["As", 0.875, 0.375, 0.3027], ["As", 0.625, 0.625, 0.3027], ["As", 0.875, 0.875, 0.3027], ["In", 0.0, 0.0, 0.2595], ["In", 0.25, 0.25, 0.2595], ["In", 0.0, 0.5, 0.2595], ["In", 0.25, 0.75, 0.2595], ["In", 0.5, 0.0, 0.2595], ["In", 0.75, 0.25, 0.2595], ["In", 0.5, 0.5, 0.2595], ["In", 0.75, 0.75, 0.2595], ["As", 0.125, 0.375, 0.2162], ["As", 0.375, 0.125, 0.2162], ["As", 0.125, 0.875, 0.2162], ["As", 0.375, 0.625, 0.2162], ["As", 0.625, 0.375, 0.2162], ["As", 0.875, 0.125, 0.2162], ["As", 0.625, 0.875, 0.2162], ["As", 0.875, 0.625, 0.2162], ["In", 0.0, 0.25, 0.173], ["In", 0.25, 0.0, 0.173], ["In", 0.0, 0.75, 0.173], ["In", 0.25, 0.5, 0.173], ["In", 0.5, 0.25, 0.173], ["In", 0.75, 0.0, 0.173], ["In", 0.5, 0.75, 0.173], ["In", 0.75, 0.5, 0.173], ["As", 0.125, 0.125, 0.1297], ["As", 0.375, 0.375, 0.1297], ["As", 0.125, 0.625, 0.1297], ["As", 0.375, 0.875, 0.1297], ["As", 0.625, 0.125, 0.1297], ["As", 0.875, 0.375, 0.1297], ["As", 0.625, 0.625, 0.1297], ["As", 0.875, 0.875, 0.1297], ["In", 0.0061, 0.9998, 0.0863], ["In", 0.2501, 0.2484, 0.0849], ["In", 0.0005, 0.5012, 0.0871], ["In", 0.2484, 0.7517, 0.0844], ["In", 0.5002, 0.0002, 0.0867], ["In", 0.7454, 0.2562, 0.0878], ["In", 0.4998, 0.5047, 0.0843], ["In", 0.7488, 0.7463, 0.087], ["As", 0.1222, 0.3799, 0.0418], ["As", 0.3889, 0.1346, 0.0424], ["As", 0.1341, 0.8878, 0.0382], ["As", 0.3837, 0.6383, 0.0406], ["As", 0.6383, 0.3868, 0.0391], ["As", 0.8804, 0.1367, 0.0491], ["As", 0.615, 0.8618, 0.0462], ["As", 0.8776, 0.6243, 0.0429], ["In", 0.9763, 0.2747, 0.0009], ["In", 0.3097, 0.9791, 0.9968], ["In", 0.9767, 0.7782, 0.0033], ["In", 0.2716, 0.4926, 0.0039], ["In", 0.5517, 0.2281, 0.0004], ["In", 0.754, 0.9966, 0.0164], ["In", 0.465, 0.7996, 0.9917], ["In", 0.7804, 0.4917, 0.9927], ["O", 0.1181, 0.9025, 0.746], ["O", 0.1402, 0.8562, 0.4873], ["Sc", 0.348, 0.555, 0.7651], ["Mg", 0.2823, 0.795, 0.8643], ["O", 0.2403, 0.6646, 0.7404], ["Sc", 0.5734, 0.9461, 0.8268], ["O", 0.5672, 0.7601, 0.9471], ["O", 0.8869, 0.5469, 0.6736], ["O", 0.6349, 0.7022, 0.6322], ["Sc", 0.7539, 0.3599, 0.6789], ["Sc", 0.9928, 0.9314, 0.5047], ["O", 0.7402, 0.4516, 0.6272], ["O", 0.2864, 0.5742, 0.6014], ["Mg", 0.631, 0.2847, 0.506], ["N", 0.2465, 0.2724, 0.5839], ["Mg", 0.5217, 0.2115, 0.82], ["Mg", 0.8967, 0.4845, 0.6167], ["Mg", 0.6261, 0.7033, 0.5773], ["Mg", 0.6986, 0.5952, 0.8257], ["Sc", 0.4572, 0.9751, 0.6006], ["Mg", 0.821, 0.0387, 0.7231], ["Sc", 0.2594, 0.2421, 0.8577], ["O", 0.5252, 0.9835, 0.9006], ["O", 0.4464, 0.4454, 0.736], ["Mg", 0.2765, 0.5522, 0.6595], ["O", 0.7588, 0.1994, 0.485], ["Mg", 0.3284, 0.3653, 0.7085], ["Mg", 0.4667, 0.4717, 0.8393], ["Mg", 0.5125, 0.5584, 0.7058], ["O", 0.8587, 0.9034, 0.461], ["O", 0.8357, 0.8045, 0.9157], ["O", 0.0652, 0.858, 0.6311], ["O", 0.1189, 0.3115, 0.8259], ["O", 0.3719, 0.5995, 0.8207], ["Mg", 0.8598, 0.2636, 0.5297], ["Mg", 0.7713, 0.8309, 0.8681], ["O", 0.8378, 0.0159, 0.5348], ["O", 0.5138, 0.2121, 0.943], ["N", 0.3904, 0.9039, 0.4834], ["N", 0.6111, 0.8523, 0.7813], ["O", 0.0173, 0.301, 0.5172], ["O", 0.4904, 0.7195, 0.5435], ["O", 0.2119, 0.4851, 0.8804], ["Mg", 0.4122, 0.2147, 0.5707], ["O", 0.2741, 0.8417, 0.6884], ["Mg", 0.6284, 0.7142, 0.7395], ["O", 0.6372, 0.0851, 0.9887], ["N", 0.658, 0.6463, 0.474], ["O", 0.2478, 0.5626, 0.9518], ["Sc", 0.725, 0.9537, 0.5778], ["O", 0.1835, 0.8775, 0.8299], ["Mg", 0.9445, 0.0744, 0.5709], ["O", 0.4257, 0.8506, 0.8448], ["O", 0.4885, 0.2213, 0.5188], ["O", 0.4632, 0.1328, 0.6303], ["O", 0.7792, 0.0752, 0.92], ["Mg", 0.0482, 0.1595, 0.6951], ["Mg", 0.1292, 0.5911, 0.9166], ["O", 0.7278, 0.3488, 0.7348], ["Mg", 0.9724, 0.8697, 0.7251], ["O", 0.6396, 0.2531, 0.6642], ["O", 0.4108, 0.313, 0.8393], ["Mg", 0.492, 0.7414, 0.6519], ["O", 0.7521, 0.8, 0.5692], ["N", 0.9805, 0.4587, 0.7432], ["Mg", 0.9071, 0.658, 0.9202], ["O", 0.1186, 0.489, 0.5479], ["Mg", 0.1537, 0.7377, 0.701], ["Mg", 0.8741, 0.2068, 0.9276], ["Mg", 0.8784, 0.7001, 0.5596], ["O", 0.7359, 0.3599, 0.5389], ["Mg", 0.1181, 0.1131, 0.9299], ["Mg", 0.2304, 0.5061, 0.5035], ["O", 0.9998, 0.7018, 0.7219], ["O", 0.0464, 0.2046, 0.7491], ["Mg", 0.0967, 0.0592, 0.7723], ["O", 0.2823, 0.0016, 0.6238], ["O", 0.0216, 0.0664, 0.4712], ["Sc", 0.0892, 0.3344, 0.5717], ["O", 0.2762, 0.0847, 0.951], ["Mg", 0.6055, 0.0937, 0.66], ["O", 0.1876, 0.4308, 0.6917], ["Mg", 0.5343, 0.8484, 0.5126], ["N", 0.0949, 0.0254, 0.5491], ["Mg", 0.4986, 0.2935, 0.6395], ["O", 0.856, 0.0382, 0.6151], ["Sc", 0.1096, 0.5696, 0.6014], ["O", 0.6477, 0.5593, 0.5542], ["Mg", 0.422, 0.3652, 0.5034], ["N", 0.8598, 0.2774, 0.8739], ["O", 0.5622, 0.8155, 0.6978], ["O", 0.0353, 0.7147, 0.9527], ["O", 0.3807, 0.4988, 0.5339], ["Mg", 0.4967, 0.2988, 0.8932], ["Mg", 0.7292, 0.5952, 0.6551], ["O", 0.3499, 0.8478, 0.7684], ["O", 0.111, 0.2318, 0.8916], ["Mg", 0.0814, 0.3911, 0.8783], ["O", 0.21, 0.4797, 0.7821], ["Mg", 0.3601, 0.0068, 0.9037], ["O", 0.502, 0.3501, 0.5882], ["O", 0.23, 0.8119, 0.5693], ["O", 0.3605, 0.0525, 0.5549], ["O", 0.1438, 0.7216, 0.8839], ["Mg", 0.1188, 0.0024, 0.8573], ["Sc", 0.1412, 0.3331, 0.769], ["O", 0.7399, 0.9926, 0.8381], ["Mg", 0.0817, 0.1574, 0.5088], ["Mg", 0.7491, 0.1348, 0.8683], ["O", 0.7459, 0.5042, 0.8734], ["O", 0.3312, 0.2939, 0.906], ["Mg", 0.0976, 0.7058, 0.5049], ["O", 0.1138, 0.6693, 0.8056], ["Mg", 0.8954, 0.9521, 0.9299], ["Sc", 0.3371, 0.4551, 0.92], ["O", 0.3676, 0.3782, 0.6541], ["Mg", 0.4853, 0.0591, 0.5172], ["O", 0.4024, 0.6353, 0.6782], ["Mg", 0.2112, 0.5613, 0.8309], ["Mg", 0.8826, 0.1946, 0.6315], ["Mg", 0.5517, 0.946, 0.7313], ["Mg", 0.7133, 0.3637, 0.8484], ["Mg", 0.6142, 0.0779, 0.9331], ["N", 0.6369, 0.727, 0.8629], ["O", 0.9939, 0.1606, 0.9606], ["O", 0.4929, 0.4745, 0.8968], ["O", 0.4046, 0.0488, 0.7132], ["O", 0.9596, 0.0212, 0.6954], ["Mg", 0.2532, 0.9326, 0.5256], ["O", 0.5642, 0.4341, 0.4874], ["Sc", 0.7445, 0.5135, 0.5092], ["O", 0.1916, 0.1811, 0.6712], ["N", 0.0585, 0.4213, 0.6223], ["O", 0.5658, 0.9605, 0.5552], ["N", 0.9093, 0.2825, 0.6801], ["Mg", 0.9351, 0.9389, 0.6488], ["Sc", 0.8717, 0.583, 0.7308], ["Mg", 0.099, 0.5819, 0.7587], ["Mg", 0.3566, 0.4314, 0.5861], ["Mg", 0.0802, 0.865, 0.5763], ["Mg", 0.6716, 0.1926, 0.7402], ["O", 0.4103, 0.823, 0.6152], ["O", 0.9892, 0.5167, 0.9044], ["O", 0.6706, 0.5781, 0.7058], ["O", 0.7646, 0.6578, 0.7734], ["Mg", 0.635, 0.591, 0.9014], ["O", 0.8701, 0.4242, 0.4647], ["O", 0.2564, 0.0623, 0.7754], ["Mg", 0.9699, 0.7034, 0.6552], ["O", 0.6632, 0.0519, 0.7108], ["O", 0.8891, 0.7981, 0.833], ["Mg", 0.4621, 0.7563, 0.7986], ["Mg", 0.0006, 0.2132, 0.8471], ["Sc", 0.248, 0.8488, 0.632], ["O", 0.6126, 0.4551, 0.8129], ["Sc", 0.0221, 0.4285, 0.684], ["Mg", 0.7284, 0.7686, 0.9543], ["Mg", 0.1947, 0.7932, 0.7799], ["Mg", 0.8956, 0.288, 0.7431], ["O", 0.0105, 0.07, 0.8216], ["Mg", 0.7605, 0.0317, 0.4856], ["O", 0.3594, 0.3747, 0.9757], ["Sc", 0.3861, 0.1509, 0.7582], ["Mg", 0.2213, 0.0983, 0.5837], ["O", 0.4813, 0.6583, 0.753], ["Mg", 0.3282, 0.0993, 0.6642], ["Mg", 0.0464, 0.7699, 0.8397], ["O", 0.2735, 0.076, 0.8617], ["O", 0.9501, 0.6339, 0.6041], ["O", 0.137, 0.6488, 0.6547], ["Mg", 0.8577, 0.4285, 0.9032], ["O", 0.286, 0.275, 0.7506], ["O", 0.0786, 0.5632, 0.4758], ["O", 0.7628, 0.6039, 0.9484], ["N", 0.0571, 0.9652, 0.9112], ["Mg", 0.3278, 0.9716, 0.8145], ["O", 0.8425, 0.8793, 0.9846], ["Mg", 0.5864, 0.3936, 0.7612], ["O", 0.5399, 0.2376, 0.7662], ["O", 0.3029, 0.8588, 0.9157], ["O", 0.8141, 0.1529, 0.7641], ["O", 0.88, 0.5644, 0.5298], ["Sc", 0.3332, 0.6843, 0.5585], ["O", 0.2851, 0.3682, 0.4758], ["O", 0.8589, 0.3603, 0.9639], ["O", 0.849, 0.8153, 0.6706], ["O", 0.4712, 0.0617, 0.8066], ["Mg", 0.6898, 0.839, 0.6593], ["Mg", 0.8624, 0.0391, 0.8007], ["Mg", 0.9933, 0.4657, 0.5096], ["Mg", 0.2125, 0.317, 0.6428], ["Mg", 0.2737, 0.9506, 0.7319], ["Mg", 0.3781, 0.7506, 0.7202], ["O", 0.9932, 0.7899, 0.5377], ["Sc", 0.1407, 0.8326, 0.9262], ["O", 0.8619, 0.9236, 0.7604], ["O", 0.2594, 0.6699, 0.5057], ["O", 0.6212, 0.234, 0.8627], ["Mg", 0.5189, 0.8201, 0.8949], ["O", 0.9345, 0.232, 0.5811], ["Mg", 0.6488, 0.4197, 0.5817], ["O", 0.603, 0.9916, 0.4821], ["Mg", 0.5224, 0.5743, 0.5196], ["Mg", 0.352, 0.2276, 0.9541], ["O", 0.6284, 0.9626, 0.6279], ["Sc", 0.7815, 0.814, 0.7905]]}, "structure_after_r2scan": {"lattice_angstrom": [[12.219, 0.0, 0.0], [0.0, 12.219, 0.0], [0.0, 0.0, 35.32]], "sites_fractional": [["In", 0.9813, 0.9846, 0.4227], ["In", 0.255, 0.2852, 0.4245], ["In", 0.9822, 0.5159, 0.4286], ["In", 0.2749, 0.7899, 0.4602], ["In", 0.4831, 0.9705, 0.4356], ["In", 0.7968, 0.2849, 0.4349], ["In", 0.5618, 0.5362, 0.4339], ["In", 0.745, 0.764, 0.4412], ["As", 0.1104, 0.3888, 0.3856], ["As", 0.3779, 0.1304, 0.3937], ["As", 0.1388, 0.8657, 0.3938], ["As", 0.3783, 0.6322, 0.4013], ["As", 0.6406, 0.3776, 0.3908], ["As", 0.8698, 0.1331, 0.3868], ["As", 0.6205, 0.8719, 0.3895], ["As", 0.8676, 0.6499, 0.3888], ["In", 0.0001, 0.2491, 0.3438], ["In", 0.2485, 0.0006, 0.3484], ["In", 0.0097, 0.7575, 0.3465], ["In", 0.2608, 0.5133, 0.3491], ["In", 0.5051, 0.2541, 0.3478], ["In", 0.7436, 0.9985, 0.3462], ["In", 0.4931, 0.7431, 0.3486], ["In", 0.7559, 0.5068, 0.3463], ["As", 0.125, 0.125, 0.3027], ["As", 0.375, 0.375, 0.3027], ["As", 0.125, 0.625, 0.3027], ["As", 0.375, 0.875, 0.3027], ["As", 0.625, 0.125, 0.3027], ["As", 0.875, 0.375, 0.3027], ["As", 0.625, 0.625, 0.3027], ["As", 0.875, 0.875, 0.3027], ["In", 0.0, 0.0, 0.2595], ["In", 0.25, 0.25, 0.2595], ["In", 0.0, 0.5, 0.2595], ["In", 0.25, 0.75, 0.2595], ["In", 0.5, 0.0, 0.2595], ["In", 0.75, 0.25, 0.2595], ["In", 0.5, 0.5, 0.2595], ["In", 0.75, 0.75, 0.2595], ["As", 0.125, 0.375, 0.2162], ["As", 0.375, 0.125, 0.2162], ["As", 0.125, 0.875, 0.2162], ["As", 0.375, 0.625, 0.2162], ["As", 0.625, 0.375, 0.2162], ["As", 0.875, 0.125, 0.2162], ["As", 0.625, 0.875, 0.2162], ["As", 0.875, 0.625, 0.2162], ["In", 0.0, 0.25, 0.173], ["In", 0.25, 0.0, 0.173], ["In", 0.0, 0.75, 0.173], ["In", 0.25, 0.5, 0.173], ["In", 0.5, 0.25, 0.173], ["In", 0.75, 0.0, 0.173], ["In", 0.5, 0.75, 0.173], ["In", 0.75, 0.5, 0.173], ["As", 0.125, 0.125, 0.1297], ["As", 0.375, 0.375, 0.1297], ["As", 0.125, 0.625, 0.1297], ["As", 0.375, 0.875, 0.1297], ["As", 0.625, 0.125, 0.1297], ["As", 0.875, 0.375, 0.1297], ["As", 0.625, 0.625, 0.1297], ["As", 0.875, 0.875, 0.1297], ["In", 0.0055, 0.9992, 0.0858], ["In", 0.2482, 0.2494, 0.0845], ["In", 0.0014, 0.4995, 0.0867], ["In", 0.2471, 0.7514, 0.0838], ["In", 0.4995, 0.9995, 0.0861], ["In", 0.7451, 0.2555, 0.0875], ["In", 0.4997, 0.5023, 0.0845], ["In", 0.7498, 0.7445, 0.0867], ["As", 0.1153, 0.374, 0.0401], ["As", 0.3811, 0.1287, 0.0411], ["As", 0.1276, 0.8829, 0.0366], ["As", 0.3804, 0.6319, 0.0403], ["As", 0.6311, 0.3785, 0.038], ["As", 0.8747, 0.1313, 0.048], ["As", 0.6117, 0.8553, 0.0452], ["As", 0.8736, 0.6185, 0.0419], ["In", 0.9658, 0.2683, 0.999], ["In", 0.3022, 0.9713, 0.9955], ["In", 0.967, 0.773, 0.0018], ["In", 0.2615, 0.4909, 0.0029], ["In", 0.5455, 0.2157, 0.9996], ["In", 0.7492, 0.9913, 0.0146], ["In", 0.4579, 0.7909, 0.9927], ["In", 0.7736, 0.4834, 0.993], ["O", 0.1083, 0.8812, 0.741], ["O", 0.1313, 0.859, 0.4878], ["Sc", 0.3393, 0.543, 0.7631], ["Mg", 0.2688, 0.7858, 0.8633], ["O", 0.2316, 0.6535, 0.7379], ["Sc", 0.5605, 0.9307, 0.8324], ["O", 0.549, 0.7458, 0.9427], ["O", 0.8722, 0.5183, 0.6732], ["O", 0.6216, 0.6928, 0.6311], ["Sc", 0.7546, 0.3576, 0.6754], ["Sc", 0.9783, 0.9308, 0.5059], ["O", 0.7283, 0.4524, 0.6242], ["O", 0.2775, 0.5667, 0.6007], ["Mg", 0.6203, 0.2786, 0.5037], ["N", 0.2362, 0.2723, 0.5811], ["Mg", 0.5081, 0.1924, 0.8199], ["Mg", 0.8861, 0.4839, 0.6151], ["Mg", 0.6134, 0.6951, 0.5761], ["Mg", 0.6873, 0.5806, 0.8222], ["Sc", 0.4444, 0.9658, 0.5983], ["Mg", 0.804, 0.024, 0.7217], ["Sc", 0.2414, 0.2347, 0.8571], ["O", 0.5093, 0.9804, 0.8975], ["O", 0.4379, 0.4348, 0.7341], ["Mg", 0.2595, 0.5647, 0.6595], ["O", 0.752, 0.1962, 0.4833], ["Mg", 0.3223, 0.3539, 0.7071], ["Mg", 0.4542, 0.4538, 0.8379], ["Mg", 0.5081, 0.5496, 0.7056], ["O", 0.8535, 0.902, 0.4589], ["O", 0.8076, 0.795, 0.9125], ["O", 0.0489, 0.8613, 0.6311], ["O", 0.1034, 0.3023, 0.8236], ["O", 0.3647, 0.5837, 0.8194], ["Mg", 0.8492, 0.2641, 0.529], ["Mg", 0.7708, 0.8481, 0.8641], ["O", 0.8295, 0.0053, 0.5335], ["O", 0.501, 0.2028, 0.9421], ["N", 0.3871, 0.9068, 0.4814], ["N", 0.608, 0.8038, 0.7953], ["O", 0.0067, 0.3001, 0.5167], ["O", 0.4804, 0.7161, 0.5411], ["O", 0.1952, 0.4716, 0.8791], ["Mg", 0.3986, 0.2056, 0.5692], ["O", 0.2743, 0.8319, 0.6872], ["Mg", 0.6204, 0.7022, 0.7413], ["O", 0.6327, 0.0767, 0.9854], ["N", 0.6519, 0.6427, 0.4708], ["O", 0.2327, 0.5572, 0.9502], ["Sc", 0.7107, 0.9418, 0.5754], ["O", 0.1744, 0.8677, 0.828], ["Mg", 0.9272, 0.0718, 0.572], ["O", 0.4154, 0.8298, 0.8465], ["O", 0.4768, 0.215, 0.5163], ["O", 0.4746, 0.1187, 0.6225], ["O", 0.77, 0.0669, 0.9172], ["Mg", 0.0299, 0.1483, 0.6886], ["Mg", 0.113, 0.5831, 0.9154], ["O", 0.7041, 0.3329, 0.7285], ["Mg", 0.9543, 0.8565, 0.7233], ["O", 0.6739, 0.2356, 0.6449], ["O", 0.3962, 0.2971, 0.8378], ["Mg", 0.4783, 0.7338, 0.6503], ["O", 0.7381, 0.7896, 0.565], ["N", 0.9807, 0.442, 0.7412], ["Mg", 0.8889, 0.6538, 0.9184], ["O", 0.1106, 0.489, 0.5467], ["Mg", 0.1428, 0.7413, 0.7024], ["Mg", 0.8634, 0.2008, 0.9256], ["Mg", 0.8677, 0.6944, 0.5582], ["O", 0.7222, 0.3568, 0.5364], ["Mg", 0.1046, 0.1039, 0.9285], ["Mg", 0.2239, 0.5087, 0.5023], ["O", 0.9867, 0.6883, 0.719], ["O", 0.0374, 0.1931, 0.7438], ["Mg", 0.0833, 0.0521, 0.7689], ["O", 0.2871, 0.9959, 0.6248], ["O", 0.0136, 0.0658, 0.4723], ["Sc", 0.0766, 0.3328, 0.5715], ["O", 0.2635, 0.0783, 0.9497], ["Mg", 0.624, 0.0817, 0.6487], ["O", 0.1928, 0.4264, 0.683], ["Mg", 0.5274, 0.8432, 0.5107], ["N", 0.08, 0.0237, 0.5513], ["Mg", 0.5086, 0.2734, 0.6347], ["O", 0.8275, 0.0326, 0.6142], ["Sc", 0.1, 0.5682, 0.5993], ["O", 0.6331, 0.554, 0.5514], ["Mg", 0.4119, 0.3592, 0.5004], ["N", 0.8468, 0.2742, 0.8715], ["O", 0.5514, 0.8091, 0.699], ["O", 0.0176, 0.7111, 0.9496], ["O", 0.3701, 0.4907, 0.5299], ["Mg", 0.4801, 0.2847, 0.8926], ["Mg", 0.7193, 0.5893, 0.6544], ["O", 0.3417, 0.8373, 0.7678], ["O", 0.0938, 0.2217, 0.8895], ["Mg", 0.0608, 0.3825, 0.8766], ["O", 0.2033, 0.4666, 0.7796], ["Mg", 0.3404, 0.0118, 0.903], ["O", 0.4869, 0.349, 0.587], ["O", 0.2118, 0.8105, 0.5698], ["O", 0.3457, 0.0464, 0.5538], ["O", 0.1367, 0.7139, 0.884], ["Mg", 0.1035, 0.9924, 0.8547], ["Sc", 0.1234, 0.3244, 0.767], ["O", 0.7272, 0.9919, 0.8373], ["Mg", 0.0723, 0.155, 0.5112], ["Mg", 0.7398, 0.1313, 0.8666], ["O", 0.7228, 0.5005, 0.8738], ["O", 0.3164, 0.2824, 0.9054], ["Mg", 0.0921, 0.707, 0.5058], ["O", 0.1083, 0.6566, 0.8046], ["Mg", 0.8832, 0.941, 0.9296], ["Sc", 0.3196, 0.4442, 0.9194], ["O", 0.3694, 0.2929, 0.6601], ["Mg", 0.4708, 0.0516, 0.5153], ["O", 0.3978, 0.6232, 0.6773], ["Mg", 0.203, 0.5444, 0.8292], ["Mg", 0.8374, 0.1969, 0.6281], ["Mg", 0.5216, 0.9588, 0.7142], ["Mg", 0.6991, 0.3546, 0.8481], ["Mg", 0.6043, 0.0723, 0.9306], ["N", 0.6497, 0.753, 0.834], ["O", 0.982, 0.1544, 0.9585], ["O", 0.4793, 0.4617, 0.8963], ["O", 0.3873, 0.0481, 0.7103], ["O", 0.9427, 0.0096, 0.6952], ["Mg", 0.233, 0.939, 0.5289], ["O", 0.5547, 0.4293, 0.4838], ["Sc", 0.7324, 0.5099, 0.5078], ["O", 0.1628, 0.1625, 0.6569], ["N", 0.0455, 0.4236, 0.6197], ["O", 0.5545, 0.9547, 0.5525], ["N", 0.9025, 0.2748, 0.6768], ["Mg", 0.915, 0.937, 0.6479], ["Sc", 0.8677, 0.5667, 0.7291], ["Mg", 0.0925, 0.5708, 0.757], ["Mg", 0.3399, 0.4257, 0.5796], ["Mg", 0.0632, 0.8632, 0.5769], ["Mg", 0.6587, 0.1796, 0.7397], ["O", 0.392, 0.802, 0.6105], ["O", 0.971, 0.514, 0.9018], ["O", 0.6644, 0.5774, 0.7054], ["O", 0.768, 0.6322, 0.7729], ["Mg", 0.614, 0.5542, 0.9104], ["O", 0.8656, 0.4225, 0.462], ["O", 0.2428, 0.0488, 0.7728], ["Mg", 0.9677, 0.7113, 0.6521], ["O", 0.6501, 0.0498, 0.7041], ["O", 0.8953, 0.8031, 0.8336], ["Mg", 0.4473, 0.7376, 0.8], ["Mg", 0.9856, 0.204, 0.8446], ["Sc", 0.2345, 0.8455, 0.6323], ["O", 0.6004, 0.4421, 0.8111], ["Sc", 0.0148, 0.4133, 0.6808], ["Mg", 0.7099, 0.7607, 0.9538], ["Mg", 0.1866, 0.7816, 0.7787], ["Mg", 0.8879, 0.2696, 0.7391], ["O", 0.9969, 0.0613, 0.8182], ["Mg", 0.7534, 0.0296, 0.4843], ["O", 0.3447, 0.3719, 0.9731], ["Sc", 0.3689, 0.1441, 0.7573], ["Mg", 0.1992, 0.0988, 0.5918], ["O", 0.4723, 0.6469, 0.7523], ["Mg", 0.3289, 0.1199, 0.6611], ["Mg", 0.0447, 0.7583, 0.8396], ["O", 0.2571, 0.0688, 0.8592], ["O", 0.9396, 0.6336, 0.6037], ["O", 0.1317, 0.663, 0.652], ["Mg", 0.8418, 0.4228, 0.9029], ["O", 0.2689, 0.2634, 0.7473], ["O", 0.0724, 0.5648, 0.4749], ["O", 0.7417, 0.5935, 0.9482], ["N", 0.0465, 0.9526, 0.9094], ["Mg", 0.3162, 0.9596, 0.8123], ["O", 0.8325, 0.8718, 0.9815], ["Mg", 0.5721, 0.3772, 0.76], ["O", 0.5258, 0.2217, 0.7659], ["O", 0.3001, 0.8539, 0.914], ["O", 0.8014, 0.1392, 0.7614], ["O", 0.869, 0.559, 0.5285], ["Sc", 0.3271, 0.6928, 0.5627], ["O", 0.2763, 0.3689, 0.4723], ["O", 0.8488, 0.3556, 0.9608], ["O", 0.8372, 0.807, 0.6685], ["O", 0.4618, 0.0412, 0.8068], ["Mg", 0.6791, 0.8241, 0.6587], ["Mg", 0.8473, 0.0238, 0.7987], ["Mg", 0.9864, 0.4653, 0.5088], ["Mg", 0.2108, 0.3085, 0.6405], ["Mg", 0.2638, 0.9412, 0.7294], ["Mg", 0.3718, 0.7402, 0.7203], ["O", 0.9815, 0.787, 0.537], ["Sc", 0.1311, 0.8244, 0.9265], ["O", 0.838, 0.9054, 0.7583], ["O", 0.2535, 0.6733, 0.5066], ["O", 0.6072, 0.2246, 0.8622], ["Mg", 0.465, 0.827, 0.9026], ["O", 0.914, 0.2287, 0.5799], ["Mg", 0.6361, 0.416, 0.58], ["O", 0.5982, 0.9888, 0.4796], ["Mg", 0.5066, 0.5694, 0.5179], ["Mg", 0.3397, 0.2216, 0.9549], ["O", 0.6134, 0.9371, 0.6253], ["Sc", 0.7845, 0.7846, 0.7928]]}, "definitions": "The barrier for holes is the channel's valence edge less the insulator's, and that for electrons is the insulator's conduction edge less the channel's. By our own rule, the glass's valence edge passes over one filled level for every 20 anions, which in oxides usually puts it 0.2 to 0.7 eV under the highest, and with nitrogen can put it further. Its conduction edge passes over up to as many empty levels that are spread over fewer than ten atoms.", "run_times": ["r²SCAN and HSE06 on the channel's crystal in our DFT code (8 atoms): 52 s on 16 vCPUs (AMD EPYC).", "melt, quench and vibrations of the glass with PET-MAD, 6 runs (123 atoms): 1,158 to 2,441 s each on 4 vCPUs (AMD EPYC, Intel Xeon).", "r²SCAN relaxation of the glass in our DFT code, 6 runs (123 atoms): 142 to 513 s each on 16 vCPUs (Intel Xeon).", "levels of the glass in our DFT code, once with HSE06 and twice with dielectric-dependent PBE0, 6 runs (123 atoms): 346 to 583 s each on 16 vCPUs (AMD EPYC).", "melt and quench of the insulator on the channel with PET-MAD, 10 runs (294 atoms): 1,305 to 1,691 s each on 16 vCPUs (AMD EPYC).", "r²SCAN relaxation of the stack in our DFT code, 10 runs (294 atoms): 395 to 929 s each on 16 vCPUs (AMD EPYC, Intel Xeon)."]}